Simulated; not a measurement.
{"formula": "GdAl2", "space_group": "Fd-3m", "property": "the elastic constants, and the bulk, shear and Young's moduli, in a hybrid", "method": {"name": "small strains in a hybrid, starting from the crystal as relaxed in HSEsol", "program": "dft", "run_in": "HSEsol", "in_general": "The crystal is strained slightly along each independent direction, in the hybrid that relaxed it and its own magnetic order. Each cell's atoms are relaxed on a coarse k-mesh, and r²SCAN's change of stress on a fine one corrects for that, except in a magnetic or correlated insulator, or where a strain nearly closes r²SCAN's gap. The moduli are Hill's means at 0 K. The DFT code relaxes the crystal and each strained cell's atoms, and gives the stresses. Our own scripts combine them and fit the constants.", "caveats": ["Those differ slightly, which adds to the error of any difference between the runs, and can by itself fail a check."]}, "caution": "Some of these results are doubtful; see the notes after them.", "structure": {"origin_choice": 2, "cell": {"a": 7.849}, "sites": [["Gd", "8a", 0.125, 0.125, 0.125], ["Al", "16d", 0.5, 0.5, 0.5]], "relaxed_in": "HSEsol", "starting_structure": "a calculated one from the Materials Project"}, "values": {"bulk_modulus_in_GPa": 85, "shear_modulus_in_GPa": 70, "Young's_modulus_in_GPa": 164}, "notes_on_the_results": {"notes": ["The DFT code strained the relaxed crystal in HSEsol. Its largest moment is 7.25 μB. Its stresses are corrected for a coarse k-mesh by runs of r²SCAN. r²SCAN has next to no gap there, so that correction is rough.", "Elastic constants in GPa (atoms relaxed under strains of about 2%): C₁₁ = 185, C₁₂ = 34.4, C₄₄ = 65.9.", "A polycrystal, by Hill's mean: bulk modulus 84.6 GPa, shear modulus 69.5 GPa, Young's modulus 164 GPa, Poisson's ratio 0.18.", "With 216 k-points on the coarse mesh in place of 125, the bulk and shear moduli are 84.4 and 69.6 GPa, and single strains' stiffnesses move by up to 1%.", "Held at the hybrid's lattice and not its own, and with its atoms relaxed, r²SCAN gives a bulk modulus of 86.6 GPa and a shear modulus of 71.3 GPa."], "on_the_method": {"caveats": ["The DFT code strained the relaxed crystal in HSEsol. Its largest moment is 7.25 μB. Its stresses are corrected for a coarse k-mesh by runs of r²SCAN.", "r²SCAN has next to no gap there, so that correction is rough.", "With 216 k-points on the coarse mesh in place of 125, the bulk and shear moduli are 84.4 and 69.6 GPa, and single strains' stiffnesses move by up to 1%."]}}, "run_times": {"this_calculation": ["r²SCAN relaxation in a fixed cell for the elastic constants, 3 runs (6 atoms, 12×12×12 k-mesh, spin-polarised): from 8 s (1 step) to 82 s (3 steps) on 16 vCPUs, summing to 2.2 min.", "HSEsol relaxation in a fixed cell for the elastic constants, 3 runs (6 atoms, 5×5×5 k-mesh, spin-polarised): from 50 s (1 step) to 2.6 min (3 steps) on 16 vCPUs, summing to 6.0 min.", "r²SCAN single point for the elastic constants, 5 runs (6 atoms, spin-polarised): from 5 s (5×5×5 k-mesh) to 7 s (6×6×6 k-mesh) on 4 vCPUs (AMD EPYC), summing to 31 s.", "r²SCAN single point for the elastic constants (6 atoms, 12×12×12 k-mesh, spin-polarised): 19 s on 4 vCPUs (AMD EPYC).", "r²SCAN single point for the elastic constants, 2 runs (6 atoms, 12×12×12 k-mesh, spin-polarised): 18 to 19 s each on 16 vCPUs (AMD EPYC).", "HSEsol single point for the elastic constants, 2 runs (6 atoms, 6×6×6 k-mesh, spin-polarised): 1.7 to 3.2 min each on 16 vCPUs (AMD EPYC).", "Together these used 3.7 vCPU-hours."]}}